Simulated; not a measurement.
{"formula": "Ba2Ca(HPO4)2(H2PO4)2", "space_group": "P2_1/c", "property": "spin–orbit splittings at the band edges", "method": {"name": "r²SCAN with spin–orbit coupling", "program": "dft", "known_error": "In our tests on 11 semiconductors with no atom heavier than tellurium, r²SCAN's split-off energies were typically 5% under the measured ones (in Carrier and Wei, arXiv:cond-mat/0403409), while its gaps are usually too narrow, and its spin splittings have had only one test against measurement (Sakano et al., arXiv:1205.3005)."}, "notes": ["The bands, and so the gap, were made self-consistent with spin–orbit coupling, with no atom moved.", "The crystal has an inversion, which with time reversal keeps every level twofold, so no band's spins are split.", "Coordinates of k are in the reciprocal axes of the conventional cell.", "The remaining notes are on the crystal's structure and ground state.", "The gap in r²SCAN is typically 20 to 30% too narrow, by our tests."], "structure": {"cell": {"a": 5.496, "b": 10.204, "c": 12.369, "beta": 100.5}, "sites": [["Ba", "4e", 0.1383, 0.1552, 0.3227], ["Ca", "2a", 0, 0, 0], ["H", "4e", 0.2964, 0.5344, 0.0645], ["H", "4e", 0.3847, 0.6737, 0.757], ["H", "4e", 0.4367, 0.1844, 0.063], ["P", "4e", 0.2361, 0.6943, 0.9457], ["P", "4e", 0.414, 0.0071, 0.7984], ["O", "4e", 0.0749, 0.7278, 0.5087], ["O", "4e", 0.1613, 0.6941, 0.822], ["O", "4e", 0.1812, 0.0078, 0.8476], ["O", "4e", 0.2425, 0.5458, 0.9818], ["O", "4e", 0.3614, 0.0562, 0.1279], ["O", "4e", 0.374, 0.5604, 0.1861], ["O", "4e", 0.4732, 0.1578, 0.782], ["O", "4e", 0.4828, 0.2378, 0.5209]], "relaxed_in": "r²SCAN", "starting_structure": "a measured one from the Crystallography Open Database"}, "values": {"r²SCAN_gap_without_the_coupling_eV": 6.3, "r²SCAN_gap_with_the_coupling_eV": 6.3, "valence_top_at": "zone-boundary point k = (0, 0.5, 0)", "conduction_bottom_at": "Γ", "valence_spin_splitting_meV": 0, "valence_spin_splitting_coefficient_α_eV_Å": 0, "conduction_spin_splitting_meV": 0, "conduction_spin_splitting_coefficient_α_eV_Å": 0}, "ground_state": {"method": "r²SCAN", "program": "dft", "energy_above_hull_meV_per_atom": 0, "magnetic_order": "none"}, "notes_on_the_results": {"notes": ["Without the coupling, neither edge is a threefold level that lies clear of the other bands, so no split-off energy is given."]}, "run_times": {"this_property": ["r²SCAN+SOC single point with band energies (58 atoms, 16 k-points, with a search for the band edges over many further k-points): 48 s on 16 vCPUs (AMD EPYC)."]}}